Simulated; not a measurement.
{"formula": "CuN2F2", "space_group": "C2/m", "property": "magnetic ground state among collinear orders", "method": {"name": "r²SCAN+rVV10", "program": "dft", "known_error": "On insulators without a U in our tests, it told rightly whether a magnet has a net moment or is an antiferromagnet in 124 of 135, missed measured ordered moments by 0.4 μB on average, and gave an order to 9 of 22 that really have none. Its competing phases and elements may have used one too. Put on one zero, their energies agreed within 0.13 meV per atom in nine of ten, but about one magnetic run in fifty ended in another state."}, "notes": ["The moments are spins alone, and a site's is that within a sphere whose radius is about 0.4 of its atom's shortest bond.", "Without a U, the gap in r²SCAN+rVV10 of a compound with moments on an open d shell can be several times too narrow."], "caution": "Some of these results are doubtful; see the notes after them.", "structure": {"cell": {"a": 6.167, "b": 2.944, "c": 7.69, "beta": 101.22}, "sites": [["Cu", "2a", 0, 0, 0], ["N", "4i", 0.0214, 0, 0.4343], ["F", "4i", 0.3351, 0, 0.8794]], "relaxed_in": "r²SCAN+rVV10", "starting_structure": "a calculated one from the Alexandria database"}, "values": {"magnetic_order": "antiferromagnetic", "kind_of_order_is_decided_in_this_method": true, "net_moment_μB_per_formula_unit": 0.0, "site_moments_μB": {"Cu": [0.76, -0.76], "F": [0.11, -0.11, 0.0]}, "list_of_orders": [{"order": "the ground state's order (spins opposed in half of the Cu–Cu pairs at 2.94 Å, half at 6.16 Å and none at 7.70 Å)", "energy_meV_per_magnetic_atom": -1.7}, {"order": "spins opposed in half of the Cu–Cu pairs at 2.94 Å, half at 6.16 Å and all at 7.70 Å", "energy_meV_per_magnetic_atom": -1.7}, {"order": "spins opposed in half of the Cu–Cu pairs at 2.94 Å, half at 6.16 Å and half at 7.70 Å", "energy_meV_per_magnetic_atom": -1.7}, {"order": "spins opposed in all of the Cu–Cu pairs at 2.94 Å, all at 6.16 Å and all at 7.70 Å", "energy_meV_per_magnetic_atom": -0.9}, {"order": "parallel spins", "energy_meV_per_magnetic_atom": 0}]}, "ground_state": {"method": "r²SCAN+rVV10", "program": "dft", "energy_above_hull_meV_per_atom": 73}, "notes_on_the_results": {"notes": ["By their coarse meshes of k-points, the list's energies can be several meV off.", "Spins are opposed in half of the Cu–Cu pairs at 2.94 Å and in 1/4 at 3.42 Å. The spins form (110) layers 2.6 Å apart, two up and two down.", "This is the lowest state found from 16 collinear starts. The list's distances and energies, per Cu, are from rougher runs with fewer k-points, on the structure relaxed from parallel spins. With the two compared states relaxed and with the full k-points, this state lies 2.2 meV per Cu below parallel spins. The list leaves out further states, from −0.9 up."]}}